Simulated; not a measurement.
{"formula": "CeMn2Ge2", "space_group": "I4/mmm", "property": "magnetocrystalline anisotropy and orbital moments", "method": {"name": "r²SCAN with spin–orbit coupling, by second variation with a local stand-in for r²SCAN's exchange–correlation kernel in the spins' response", "program": "dft", "known_error": "Our tests hardly cover such a crystal, and so don't give its error."}, "notes": ["None of the figures below is given as a value, since its Ce has a 4f moment, which semilocal functionals spread into a band, so that in our tests on CeRh₃B₂ and CePd₂Al₃, of three such metals, PBE's easy direction was wrong.", "The finest k-mesh has 1,600 points, with 111 empty bands and a smearing of 0.1 eV.", "In the calculated order, Mn spins are opposed in all of the Mn–Mn pairs at 2.92 Å and in none at 4.13 Å. In the calculated order, Ce spins are parallel out to 5.84 Å, and opposed in all of the Ce–Ce pairs at 6.29 Å and in none at 8.26 Å. The real crystal's pattern can be another.", "The remaining notes are on the crystal's structure and ground state.", "r²SCAN leaves the 4f electron of trivalent Ce at the Fermi level, which can make an insulator a metal. A partly filled 4f shell has several states in r²SCAN, and a calculation can end in one that is up to 0.1 eV per atom above the lowest.", "r²SCAN can give a metal moments that are too large, or that the real one lacks, and can choose the wrong order.", "r²SCAN's large moments on Mn made several metals' volumes over 5% too large in our tests."], "caution": "The crystal's structure or ground state is in some doubt; see the notes after the results.", "values": {"anisotropy_constant_MJ_per_m3": null}, "structure": {"cell": {"a": 4.132, "c": 11.138}, "sites": [["Ce", "2a", 0, 0, 0], ["Mn", "4d", 0, 0.5, 0.25], ["Ge", "4e", 0, 0, 0.3821]], "relaxed_in": "r²SCAN", "starting_structure": "a calculated one from the Materials Project"}, "ground_state": {"method": "r²SCAN", "program": "dft", "energy_above_hull_meV_per_atom": 0, "magnetic_order": "antiferromagnetic"}, "notes_on_the_results": {"notes": ["Spin–orbit coupling is added to the collinear state by second variation. In r²SCAN the spin moments within atomic spheres are Ce ±0.96, Mn ±3.65 μB. The magnetic atoms are taken to be those of Ce and Mn.", "The easiest direction comes out as b. Spins along c cost 0.60 meV per magnetic atom more, and along a, the hardest, 1.02. The barrier between the first two is K = 3.05 MJ/m³, to within about 0.04 from the k-points and their smearing. The order has less symmetry than the crystal, and these directions are for one of its domains.", "Orbital moments within atomic spheres, in second variation, with the spins along b and then along c, and positive where parallel to the atom's spin: Ce −0.123 and −0.294; Mn 0.005 and −0.002 μB.", "The remaining notes are on the crystal's structure and ground state.", "In its magnetic order, a distortion strains the crystal by up to 0.5% and shifts atoms by up to 0.02 Å, which is averaged out in the structure that is given."]}, "run_times": {"this_property": ["r²SCAN single point with force-theorem magnetic anisotropy, 2 runs (10 atoms, 200 k-points, spin-polarised): 41 s and 2.2 min (1,600-point k-mesh for the non-self-consistent bands) on 16 vCPUs (AMD EPYC).", "pymatgen, Ewald sums of magnetic dipoles: 1 s on 4 vCPUs (AMD EPYC).", "Together these used 46 vCPU-minutes."]}}